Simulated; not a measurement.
{"title": "As₄(g) → As₄*, on InP(111)A-2×2", "sort": "adsorption of a growth species", "process": "epitaxy on InP from the vapour, or its doping, pretreatment or contamination", "equation": "As₄(g) → As₄*", "surface": "InP(111)A-2×2: one In vacancy in each 2×2 unit. It is clean. In the equation, * marks a group on the surface.", "molecules": ["tetraarsenic"], "series": [{"series": "adsorption of a growth species, as the face changes (reaction: As₄(g) → As₄*; crystal: InP; cover: none)", "what_changes": "the face", "here": "(111)A-2×2"}, {"series": "adsorption of a growth species, as the reaction changes (crystal: InP; face: (111)A-2×2; cover: none)", "what_changes": "the reaction", "here": "As₄(g) → As₄*"}, {"series": "adsorption of a growth species, as the crystal changes (reaction: As₄(g) → As₄*; face: (111)A-2×2; cover: none)", "what_changes": "the crystal", "here": "InP"}], "method": {"slab": "The slab has 8 atomic layers, and was built at the bulk's r²SCAN+rVV10 lattice constants. Its lowest two layers are held, as is the underside's ending of H on three dangling bonds in four. The top's reconstruction and cover were chosen, and weren't tested against others. For this record DFT relaxed all but the 33 held atoms of the slab's 102 (In₄₅P₄₈H₉), in a periodic cell of 14.42 by 14.42 Å at 60° (1.80 nm²) that is 30 Å high.", "dft": "Plane-wave PAW DFT in our DFT code, with a cutoff of 510 eV (around which the plane waves fade out), a 2×2 mesh of k-points shifted from Γ by 0.5 and 0.5 of a step, Gaussian smearing of 0.02 eV and a dipole correction. Each gas is one molecule in a box, at the same cutoff. Structures were converged on r²SCAN+rVV10's own forces, to 0.03 eV/Å unless a doubt says otherwise, by our optimiser, in which a learned potential only chooses the next point. Each energy is then a single point with a search for lower electronic states, magnetic ones included. The values in HSE06-D3(BJ), rev-vdW-DF2, RPBE and ωB97M-V are such single points on r²SCAN+rVV10's structures, and not those methods' own minima or saddles. RPBE has no dispersion term, so can put a state that dispersion binds, as it does a large adsorbed molecule, far too high.", "search": "Where a state's sites or forms were searched, that was done with the potential PET-MAD (PET-MAD-S 1.6, learned from r²SCAN without spin), with D3(BJ) added. DFT relaxed the lowest few, and its lowest is given, passing over any that were seen to have split or swapped atoms. A lower form may exist."}, "known_errors": ["This sort of step hasn't been checked against measurements. Where 17 of our saddles' energies from the gas were set against experiments, mostly for small molecules on silicon and metals, r²SCAN+rVV10 was off by 0.38 eV on average (70% of their mean size), and too low in 16. On the same structures the error was 0.30 eV (55%) in rev-vdW-DF2, 0.28 eV (51%) in RPBE.", "On our structures, mostly of non-metals, VASP's single points repeated 133 of r²SCAN+rVV10's barriers to 0.008 eV on average (1% of their mean size), and 159 reaction energies to 0.012 eV (1%). A finer k-mesh moved such values by under 0.01 eV on average (under 1%), and by 0.17 eV at most.", "Energies are electronic ones, extrapolated to no smearing, with no zero-point, thermal or entropy terms and no spin–orbit coupling. They hold for this slab and coverage, and the slab's size wasn't varied for this case."], "values": [{"quantity": "adsorption energy", "definition": "The energy with the molecule in the lowest place that was found, less that of the surface and the molecule apart, so it's negative where it binds. No path from the gas was calculated.", "eV": {"r²SCAN+rVV10": -0.67, "HSE06-D3(BJ)": -0.99, "rev-vdW-DF2": -0.62, "RPBE": 0.13, "ωB97M-V": -0.74}, "agreement": "The slab's 4 methods with dispersion agree on the sign, and span 0.37 eV, or 55% of r²SCAN+rVV10's value. RPBE, without dispersion, has the opposite sign to r²SCAN+rVV10."}], "states": {"about": "All of these are r²SCAN+rVV10's, unless a key names another method. An atom's number is its place in the cell, and a bonded neighbour is any atom within about 1.3 times the sum of the covalent radii, which at a saddle can be a mere contact. Bader's charges are left out where their basins were doubtful, and on a slab with covalent bonds between like atoms, where their signs can mislead. Löwdin's are on another scale, and are too positive by the electrons that their orbitals miss, as their mean shows. A slab's gap and edges are those of the whole thin slab at its k-points, surface states and underside included, so they aren't the material's own. Those points omit Γ, so they can overstate even the slab's gap, and serve only to compare states. Where a molecule has no bound empty level, its LUMO is a state of its box. The dipole is the whole cell's, and is positive where its positive end is on top.", "each": [{"state": "the surface", "formula": "In₄₅P₄₈H₉", "forms_relaxed_by_dft": 1, "loewdin_charges_e": {"mean of all atoms": 0.03}, "gap_eV": {"r²SCAN+rVV10": 1.5, "HSE06-D3(BJ)": 1.88}, "band_edges_from_the_vacuum_eV": {"r²SCAN+rVV10": {"highest_filled": -4.51, "lowest_empty": -3.01}, "HSE06-D3(BJ)": {"highest_filled": -4.69, "lowest_empty": -2.81}}, "dipole_e_Å": 0.15}, {"state": "As₄ in the gas", "formula": "As₄", "bonded_neighbours_Å": {"As1": "As2 2.42, As4 2.42, As3 2.42", "As2": "As1 2.42, As3 2.42, As4 2.42"}, "loewdin_charges_e": {"As1": 0.07, "As2": 0.07, "mean of all atoms": 0.07}, "homo_lumo_gap_eV": {"r²SCAN+rVV10": 4.6, "HSE06-D3(BJ)": 5.15}}, {"state": "As₄ on the surface", "formula": "In₄₅As₄P₄₈H₉", "forms_relaxed_by_dft": 4, "bonded_neighbours_Å": {"As103": "As105 2.42, As106 2.44, As104 2.44", "As104": "As106 2.44, As103 2.44, As105 2.44"}, "loewdin_charges_e": {"As103": 0.11, "As104": 0.16, "mean of all atoms": 0.03}, "gap_eV": {"r²SCAN+rVV10": 1.48, "HSE06-D3(BJ)": 1.86}, "band_edges_from_the_vacuum_eV": {"r²SCAN+rVV10": {"highest_filled": -4.33, "lowest_empty": -2.85}, "HSE06-D3(BJ)": {"highest_filled": -4.53, "lowest_empty": -2.67}}, "dipole_e_Å": 0.33, "positions_Å": "As103 6.20 4.80 21.00; As104 8.28 6.01 20.62; As105 8.29 3.60 20.99; As106 7.78 5.11 22.83"}]}, "run_times": ["relaxations with the learned potential PET-MAD and D3(BJ) (106 atoms): 71 s on 8 vCPUs (Intel Xeon).", "r²SCAN+rVV10 relaxation in our DFT code, with the learned potential PET-MAD choosing the steps, 5 runs (102 to 106 atoms): 146 to 669 s each on 16 vCPUs (AMD EPYC, Intel Xeon).", "r²SCAN+rVV10 single point in our DFT code, with a search for lower electronic states, 5 runs (102 to 106 atoms): 183 to 472 s each on 16 vCPUs (AMD EPYC, Intel Xeon, Intel Xeon 6975P-C).", "rev-vdW-DF2 single point in our DFT code, with a search for lower electronic states, 2 runs (102 to 106 atoms): 187 to 206 s each on 16 vCPUs (AMD EPYC 9755, Intel Xeon).", "RPBE single point in our DFT code, with a search for lower electronic states, 2 runs (102 to 106 atoms): 169 to 217 s each on 16 vCPUs (AMD EPYC 9755, Intel Xeon).", "HSE06-D3(BJ) single point in our DFT code, with a search for lower electronic states, 2 runs (102 to 106 atoms): 506 to 892 s each on 32 vCPUs (AMD EPYC).", "ωB97M-V single point in our DFT code, with a search for lower electronic states, 2 runs (102 to 106 atoms): 2,482 to 4,471 s each on 32 vCPUs (AMD EPYC).", "r²SCAN+rVV10 relaxation of a molecule in our DFT code, with the learned potential PET-MAD choosing the steps (4 atoms): 13 s on 8 vCPUs (AMD EPYC).", "r²SCAN+rVV10 single point of a molecule in our DFT code, with a search for lower electronic states (4 atoms): 14 s on 8 vCPUs (AMD EPYC).", "rev-vdW-DF2 single point of a molecule in our DFT code, with a search for lower electronic states (4 atoms): 10 s on 8 vCPUs (AMD EPYC).", "RPBE single point of a molecule in our DFT code, with a search for lower electronic states (4 atoms): 6 s on 8 vCPUs (AMD EPYC).", "HSE06-D3(BJ) single point of a molecule in our DFT code, with a search for lower electronic states (4 atoms): 14 s on 8 vCPUs (AMD EPYC).", "ωB97M-V single point of a molecule in our DFT code, with a search for lower electronic states (4 atoms): 32 s on 8 vCPUs (AMD EPYC)."]}